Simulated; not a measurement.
{"step": "BBB* → B2* + B*", "face": "Al₃Ta(110)", "about": "Part of a survey of atoms and small clusters of C, B, Si and P, some with N or O, which a precursor or co-reactant might leave in the thermal atomic layer deposition of Al3Ta on itself. The slab was cut from the crystal at rev-vdW-DF2's lattice (a = 3.846, c = 8.550 Å), and is 8.1 Å thick, with its lowest 57% of atoms held and Al outermost. In rev-vdW-DF2 it had the lowest surface energy of 23 endings of 9 low-index faces that aren't polar, each in its smallest cell, at chemical potentials midway between those of the film's equilibria with its two neighbouring solids. In rev-vdW-DF2's tests of this slab with Cl, CO and an adatom, a finer k-mesh than the energies' moved an energy of adsorption by up to 0.01 eV (0.7%), a wider cell (where the site was the same) by 0.01 eV (0.6%), and more held layers by 0.04 eV (2.3%), where the percentages are of those energies' mean size.", "method": "Plane-wave PAW DFT in our DFT code. rev-vdW-DF2 made the structures and vibrations, from starts that learned potentials proposed, and r²SCAN+rVV10, optB88-vdW and RPBE are single points on those structures. optB88-vdW is close kin to rev-vdW-DF2, so their agreement shows little, and RPBE has no dispersion, so it binds large fragments too weakly. A star marks what is adsorbed. Each fragment is alone in its cell on a clean face, where a film that grows is crowded and rough. Energies are electronic, with no zero-point energy unless they say so. The slab is Al66Ta18, with its lowest 48 atoms held, in a cell of 1.40 nm² by 22.5 Å, with a dipole correction. Its k-mesh is 2×2 shifted for structures and 3×3 for energies, which are extrapolated from a Gaussian smearing of 0.2 eV. Each energy had a search for lower electronic states. rev-vdW-DF2's also tested for a magnet, and the other methods have spin only where it found one. Wavenumbers are with the slab held still, so by the reduced mass the stretch of a bond to one of its atoms is too low, by up to about half where that atom is much the lighter. Reactants and products are each at their lowest found, and apart, from runs that aren't among those timed here. Atoms count as bonded within 1.22 times the sum of their covalent radii plus 0.1 Å, and hollows of different stacking aren't told apart.", "search": "The learned potential PET-MAD began 18 scans and 40 guesses with the bonds half made, and refined the lowest, which it also tried at 24 other places. Another learned potential climbed from 32 copies of the lowest tops. DFT tried 3 of the lowest paths, and a lower one may exist. Moves between sites and conformers are taken to be faster than the step. One calculator jumped between all these structures, which is the likely cause of any warning on its trajectory's energy.", "known_errors": ["Against 15 barriers of small molecules on Ru, Rh, Ir and NiAl, derived from measurements (three are those of functionals that match molecular beams, one of them RPBE), the mean absolute error was 0.41 eV (46% of the mean size) in rev-vdW-DF2, 0.50 (55%) in r²SCAN+rVV10, 0.35 (39%) in optB88-vdW and 0.16 (18%) in RPBE. On average rev-vdW-DF2 put the 7 from the gas 0.56 eV (77%) too low, the 5 splittings on the surface 0.29 eV (31%) too low and the 3 recombinations 0.28 eV (22%) too high. In rev-vdW-DF2, 29 differences between them of over 0.2 eV (0.87 on average) were 58% off, and 86% had the right sign. So rev-vdW-DF2 missed our pass mark (0.2 eV and 25%, with differences under 50% off and 85% right in sign). RPBE met it. Trends between faces are barely tested. No measured case had a halogen, a precursor or a large ligand, or was on Mo or a silicide.", "No measured case had B, Si, P, a bare cluster or a C–C scission, and the error in an energy of formation grows with each atom.", "A random 162 steps were searched again on PET-MAD alone, about three times as hard and from another seed. In rev-vdW-DF2 its top was over 0.1 eV lower (about 14% of a typical barrier) in 24, and that much higher in 11. Only 10 of the lower ones were converged saddles that lead to the products, and those were at most 0.5 eV lower.", "As a test of the program alone, VASP made r²SCAN+rVV10 single points on the same structures for 1099 steps of smaller fragments without spin. Its barriers differed from our DFT code's by a mean 0.004 eV (0.6% of their mean size), and by at most 0.03."], "outcome": "The top is a saddle that was converged on DFT's forces, with a negative curvature along its mode. DFT relaxations from its two sides gave the structures before and after it. Those could stop at 0.05 eV/Å, so either may be a shelf and no true minimum.", "top_above_the_reactants_eV": {"rev-vdW-DF2": 1.68, "r²SCAN+rVV10": 1.8, "optB88-vdW": 1.65, "RPBE": 1.69, "range": "0.15 eV, 9% of their mean size (0.15 eV without RPBE)"}, "reaction_energy_eV": {"rev-vdW-DF2": 0.98, "r²SCAN+rVV10": 0.97, "optB88-vdW": 0.99, "RPBE": 0.95, "range": "0.04 eV, 4% of their mean size (0.02 eV without RPBE)", "signs": "agree"}, "rates": {"about": "By transition-state theory, at kT/h over the highest in free energy of the top and the two sides, with no tunnelling, diffusion or count of equivalent paths. Where two fragments meet, a constant is per site, and is to be multiplied by both coverages. The adsorbate's atoms vibrate harmonically on a rigid slab, with imaginary modes and those under 50 cm⁻¹ raised to that, which understates the entropy of what is loosely bound.", "°C": [200, 300, 400], "forward": {"rev-vdW-DF2_zero_point_change_to_the_top_eV": -0.04, "rev-vdW-DF2_prefactor_over_the_top_at_300_°C_per_s": "1.0e+13", "log10_rate_constant_per_s": {"rev-vdW-DF2": [-4.5, -1.4, 0.8], "r²SCAN+rVV10": [-5.7, -2.4, -0.1], "optB88-vdW": [-4.1, -1.1, 1.0], "RPBE": [-4.6, -1.5, 0.7], "range": [1.6, 1.3, 1.1], "range_without_RPBE": [1.6, 1.3, 1.1]}}, "backward": {"rev-vdW-DF2_zero_point_change_to_the_top_eV": -0.03, "rev-vdW-DF2_prefactor_over_the_top_at_300_°C_per_s": "1.0e+13", "log10_rate_constant_per_s": {"rev-vdW-DF2": [5.8, 7.1, 8.0], "r²SCAN+rVV10": [4.4, 6.0, 7.1], "optB88-vdW": [6.3, 7.5, 8.4], "RPBE": [5.3, 6.7, 7.7], "range": [1.9, 1.5, 1.3], "range_without_RPBE": [1.9, 1.5, 1.3]}}}, "in_rev-vdW-DF2": {"apart": {"BBB*": "B to 2 Al and 1 Ta; B to 3 Al and 1 Ta (×2)", "B*": "B to 3 Al and 1 Ta", "B2*": "B to 3 Al and 1 Ta (×2)"}, "along_the_path": {"before": {"eV_against_the_top_on_the_structures_mesh": -1.67, "parting_B1–B2_Å": 1.69, "bonded": "B to 3 Al and 1 Ta (×2); B to 2 Al and 1 Ta"}, "top": {"eV_against_the_top_on_the_structures_mesh": 0.0, "parting_B1–B2_Å": 3.14, "bonded": "B to 3 Al and 1 Ta; B to 2 Al and 1 Ta (×2)"}, "after": {"eV_against_the_top_on_the_structures_mesh": -0.29, "parting_B1–B2_Å": 4.17, "bonded": "B to 3 Al and 1 Ta; B to 2 Al and 1 Ta (×2)"}}, "at_the_top": {"bonds_to_the_slab_Å": {"B1–Al(s)": [2.13, 2.14, 2.2], "B1–Ta(s)": [2.15], "B2–Al(s)": [2.08, 2.58], "B2–Ta(s)": [2.33], "B3–Al(s)": [2.06, 2.09], "B3–Ta(s)": [2.39]}, "own_bonds_Å": {"B2–B3": 1.58}, "bader_charge_e": -4.67, "bader_charges_e": {"B1": -2.1, "B2": -1.11, "B3": -1.45}, "work_function_eV": {"clean": 4.01, "with_it": 4.4}, "d_band_centre_of_the_bonded_atoms_when_clean_eV": 0.47, "largest_move_of_a_slab_atom_Å": 0.36, "wavenumbers_cm-1": "135i 293 365 389 433 462 490 506 1091", "structure_Å": "B1 0.00 0.00 0.38; B2 -3.10 0.39 0.75; B3 -3.98 -0.91 0.89; Ta(s) 1.39 0.04 -1.26; Al(s) -1.43 0.09 -1.19; Al(s) 0.11 2.18 0.14; Al(s) 0.11 -2.12 0.13; Ta(s) -4.10 0.01 -1.32; Al(s) -2.61 2.36 0.31; Al(s) -2.55 -2.29 0.25; Al(s) -5.42 -2.17 0.11"}}, "run_times": ["a search for a fragment's poses with the learned potential PET-MAD (87 atoms): 356 s on 16 vCPUs (Intel Xeon).", "a search for a step's saddles with the learned potential PET-MAD (87 atoms): 1,181 s on 16 vCPUs (Intel Xeon).", "rev-vdW-DF2 search for a saddle and its ends in our DFT code, with the learned potential PET-MAD choosing the steps, 2 runs (87 atoms): 417 to 1,246 s each on 16 vCPUs (AMD EPYC, Intel Xeon).", "rev-vdW-DF2 relaxation of a slab in our DFT code (84 atoms): 35 s on 16 vCPUs (AMD EPYC).", "rev-vdW-DF2 single point on a slab in our DFT code, with a search for lower electronic states, 3 runs (84 to 87 atoms): 15 to 214 s each on 16 vCPUs (AMD EPYC).", "r²SCAN+rVV10 single point on a slab in our DFT code, with a search for lower electronic states, 2 runs (84 to 87 atoms): 89 to 100 s each on 16 vCPUs (AMD EPYC).", "optB88-vdW single point on a slab in our DFT code, with a search for lower electronic states, 2 runs (84 to 87 atoms): 43 to 87 s each on 16 vCPUs (AMD EPYC, Intel Xeon).", "RPBE single point on a slab in our DFT code, with a search for lower electronic states, 2 runs (84 to 87 atoms): 25 to 105 s each on 16 vCPUs (AMD EPYC, Intel Xeon).", "searches for saddles and their ends with a learned potential, and not DFT (87 atoms): 26 s on one shared H100.", "rev-vdW-DF2 force constants of an adsorbate by finite differences in our DFT code (87 atoms): 607 s on 16 vCPUs (Intel Xeon)."]}